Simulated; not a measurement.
{"formula": "NaZnP", "space_group": "P4/nmm", "property": "point defect", "of": {"defect": "interstitial P"}, "method": {"name": "DD-RSH-CAM supercell at one k-point, with the atoms held where r²SCAN left them after a search in PBEsol, and corrected for its size", "program": "VASP 6.6.1, with our DFT code for the band gap and the permittivities, and pydefect 0.10.1 for the correction"}, "notes": ["Charges from +3 to −3 were calculated, in a supercell of 48 atoms whose images lie 10.6 Å apart. There, at one mean-value k-point, away from Γ, VASP relaxed 24 defect structures with PBEsol, and then, with r²SCAN, the best at each charge that the defect held. A relaxation stops, often at its first step in the second functional, once it is predicted to gain under 4 meV more in the first or 8 meV in the second, and that gain is counted. One that runs out of steps may have up to 50 meV left. The size correction (after Kumagai and Oba) uses a static permittivity of 10.8 to 18.2 by axis.", "VASP then ran DD-RSH-CAM on four of the defect's structures and on the perfect cell, with the atoms held. Those are the states that were stable in r²SCAN or might become so, and the hybrid hasn't tested any other charge. The valence-band top is the perfect cell's highest level, moved by r²SCAN's step from its k-point to the true top, and the gap of 2.2 eV is DD-RSH-CAM's by our DFT code. DD-RSH-CAM's share of exact exchange falls from 100% at short range to 13% at long range, which is the inverse of the crystal's electronic permittivity, and is half way between at 0.4 Å.", "Only its likeliest places were calculated, so a lower one may have been missed. Only the nearest neighbours are listed, so longer bonds may be left out.", "The remaining notes are on the crystal's structure and ground state.", "A real form can lie above another if it is made at high pressure or temperature. DFT can also misrank two forms, as r²SCAN puts rutile above anatase, and hcp Co above bcc.", "The gap in r²SCAN is typically 20 to 30% too narrow, by our tests."], "caution": "The crystal's structure or ground state is in some doubt; see the notes after the results.", "values": {"host_band_gap_eV": 2.15, "stable_charges": [1, -1], "transition_levels": [{"charges": "+1/-1", "above_valence_band_eV": 0.96, "below_conduction_band_eV": 1.19}]}, "structure": {"origin_choice": 2, "cell": {"a": 4.03, "c": 6.864}, "sites": [["Na", "2c", 0.25, 0.25, 0.3552], ["Zn", "2a", 0.75, 0.25, 0], ["P", "2c", 0.25, 0.25, 0.7886]], "relaxed_in": "r²SCAN", "starting_structure": "a calculated one from the Materials Project"}, "ground_state": {"method": "r²SCAN", "program": "our DFT code", "energy_above_hull_meV_per_atom": 21, "magnetic_order": "none"}, "notes_on_the_results": {"notes": ["As the Fermi level rises through the gap, the defect's charge goes from +1 to −1. (+1/−1) lies 0.96 eV above the valence-band top and 1.19 eV below the conduction-band bottom. It takes more than one electron at once (negative U), and there the charge 0 lies 0.44 eV higher.", "Counting from the valence-band top, the study from r²SCAN's energies, in HSE06's gap of 1.8 eV, has (+1/−1) at 0.69 eV. That puts (+1/−1) 1.08 eV below HSE06's conduction-band bottom.", "At a charge of −1, it has 1 P at 2.07 Å and 1 Na at 2.38 Å, and one Na atom has moved 0.7 Å away from it. At a charge of +1, it has 2 P at 2.24 Å, 1 Zn at 2.62 Å and 2 Na at 2.63 Å.", "The remaining notes are on the crystal's structure and ground state.", "The crystal lies 21 meV per atom above another structure of this formula, one built by analogy with a form of KZnP, in space group P6_3/mmc."], "on_the_method": {"known_error": "This sort of defect wasn't checked systematically, but donors' levels deeper than 0.1 eV were 0.4 eV from measured ones on average, and anion vacancies' 0.2 eV."}}, "run_times": {"this_property": ["Our DFT code, r²SCAN DFPT permittivity and Born charges with their ground state (6 atoms, 192 k-points, 1,352-point k-mesh for the density and further k-points of its own for the field's response): 76 s on 4 vCPUs (AMD EPYC).", "Our DFT code, RPA@r²SCAN dielectric matrix at one q-point with its ground state (6 atoms, 4 k-points, 1,001 empty bands, 150 eV screening cutoff): 10 s on 16 vCPUs (AMD EPYC).", "Our DFT code, DD-RSH-CAM single point (6 atoms, 128 k-points): 18 s on 16 vCPUs (AMD EPYC).", "Our DFT code, DD-RSH-CAM's screened stand-in single point with band energies (6 atoms, 128 k-points, bands at 3 k-points): 50 s on 16 vCPUs (AMD EPYC).", "Our DFT code, r²SCAN single point (6 atoms, 96 k-points): 4 s on 4 vCPUs (AMD EPYC).", "Our DFT code, HSE06 single point with band energies (6 atoms, 128 k-points, bands at 3 k-points): 28 s on 16 vCPUs (AMD EPYC).", "Our DFT code, r²SCAN single point with band energies (6 atoms, 245 k-points, bands at 4 k-points): 4 s on 4 vCPUs (AMD EPYC).", "Our DFT code, r²SCAN DFPT Γ-point phonons, permittivity and Born charges with their ground state (6 atoms, 192 k-points, 1,352-point k-mesh for the density and further k-points of its own for the field's response): 36 s on 16 vCPUs (Intel Xeon).", "pydefect, finite-size charge corrections, 30 runs: 2 to 3 s each on 4 vCPUs, summing to 79 s.", "Its runs, timed or not, include those on the perfect crystal, and the semilocal search for the defect's structures."]}}